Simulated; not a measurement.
{"formula": "Y3WO6(BO3)", "space_group": "P6_3", "property": "lattice thermal conductivity", "of": {"temperature_K": 600}, "method": {"name": "the phonons' Boltzmann equation with three-phonon, four-phonon and isotope scattering, and wave-like tunnelling between branches, on forces from r²SCAN", "program": "The DFT code, phono3py 4.13 and FourPhonon 1.3, with our own scripts for the force constants", "known_error": "In our test of r²SCAN near 300 K on 7 crystals with such strongly damped phonons, it was typically a factor of 1.4 from the measured value, and mostly too low."}, "notes": ["The crystal is taken as perfectly ordered, and any mixing of its elements on one kind of site, as in a solid solution, would usually lower the conductivity, and greatly if their masses differ widely.", "The conductivity is a mean over directions, for the perfect lattice as it is at 0 K, whether or not that survives to this temperature.", "The force constants were fitted to the forces in 50 randomly displaced supercells, with Born charges found by perturbation theory with r²SCAN.", "The strongest bonds set the cubic forces' share, which says little of a loosely held atom.", "The carriers' medians are weighted by the heat that each mode carries, and that of the free path needn't be the product of the other two. These medians follow whichever modes still carry the heat, so more scattering can raise them.", "Branches are counted from the lowest at each wavevector.", "The phonons' mesh has 225 wavevectors, and a listed mode's share of the heat is that of all its equivalent wavevectors together. The modes nearest Γ also stand for the longer waves that the mesh misses, so their shares, and those of the lowest frequencies, depend on the mesh.", "Tunnelling between branches is in the conductivity, and is left out of the shares of the heat and of the medians.", "An element's sites are numbered in the order in which the structure lists them.", "Wavevectors q are in the reciprocal axes of the conventional cell.", "The values leave out spin–orbit coupling.", "The remaining notes are on the crystal's structure and ground state.", "In a wide-gap oxide of Ti, V, Nb, Ta, Mo or W, the gap in r²SCAN is typically 0 to 15% below the measured edge of absorption, by our tests."], "caution": "Some of these results are doubtful; see the notes after them.", "values": {"conductivity_W_per_m_K": 1.6, "conductivity_by_axis_W_per_m_K": {"a": 1.5, "b": 1.5, "c": 2.0}, "isotopically_pure_conductivity_W_per_m_K": 1.7, "conductivity_in_100_nm_grains_W_per_m_K": 1.5, "conductivity_by_axis_within_one_100_nm_grain_W_per_m_K": {"a": 1.4, "b": 1.4, "c": 1.8}, "frequency_below_which_heat_is_carried_in_100_nm_grains_cm-1": {"50%": 62, "90%": 325}, "percent_of_heat_by_the_lowest_three_branches_in_100_nm_grains": 69, "lattice_thermal_diffusivity_mm2_per_s": 0.52, "isochoric_heat_capacity_MJ_per_m3_K": 3.14, "heat_carriers": {"median_free_path_nm": 7.5, "median_speed_km_per_s": 3.0, "median_lifetime_ps": 2.1, "percent_of_heat_capacity_that_carries_half_the_heat": 0.53}, "frequency_below_which_heat_is_carried_cm-1": {"50%": 55, "90%": 298}, "percent_of_heat_by_frequency_cm-1": {"0 to 100": 77, "100 to 200": 9, "200 to 300": 4, "300 to 400": 3, "400 to 500": 2, "500 to 600": 1, "over 600": 4}, "percent_of_heat_by_branch": {"1": 22, "2": 34, "3": 16, "4": 3, "5": 2, "6": 2, "7 to 84": 21}, "modes_that_carry_the_most_heat": [{"branch": 2, "at": "q = (1/5, 0, 1/9)", "equivalent_wavevectors": 12, "frequency_cm-1": 39, "speed_km_per_s": 3.2, "lifetime_ps": 10, "percent_of_heat": 11.7}, {"branch": 2, "at": "q = (1/5, 0, 0)", "equivalent_wavevectors": 6, "frequency_cm-1": 31, "speed_km_per_s": 3.2, "lifetime_ps": 8.7, "percent_of_heat": 6.2}, {"branch": 1, "at": "q = (1/5, 0, 1/9)", "equivalent_wavevectors": 12, "frequency_cm-1": 37, "speed_km_per_s": 3.1, "lifetime_ps": 5.5, "percent_of_heat": 6.1}, {"branch": 1, "at": "q = (1/5, 0, 0)", "equivalent_wavevectors": 6, "frequency_cm-1": 29, "speed_km_per_s": 3.1, "lifetime_ps": 7.8, "percent_of_heat": 5.2}, {"branch": 3, "at": "q = (0, 0, 1/9)", "equivalent_wavevectors": 2, "frequency_cm-1": 43, "speed_km_per_s": 6.1, "lifetime_ps": 7.0, "percent_of_heat": 4.7}, {"branch": 3, "at": "q = (1/5, 0, 1/9)", "equivalent_wavevectors": 12, "frequency_cm-1": 63, "speed_km_per_s": 4.9, "lifetime_ps": 1.3, "percent_of_heat": 3.5}, {"branch": 3, "at": "q = (1/5, 0, 0)", "equivalent_wavevectors": 6, "frequency_cm-1": 51, "speed_km_per_s": 5.1, "lifetime_ps": 2.0, "percent_of_heat": 3.5}, {"branch": 2, "at": "q = (1/5, 1/5, 1/9)", "equivalent_wavevectors": 12, "frequency_cm-1": 56, "speed_km_per_s": 3.0, "lifetime_ps": 3.2, "percent_of_heat": 2.7}], "heat_capacity_weighted_anharmonic_linewidth_percent_of_frequency": 5.6, "cubic_forces_at_classical_thermal_displacements_percent_of_harmonic": 20, "four_phonon_percent_of_heat_carrying_phonons_scattering": 11, "tunnelling_percent_of_conductivity": 43}, "structure": {"cell": {"a": 8.467, "c": 5.341}, "sites": [["Y", "6c", 0.0822, 0.3579, 0], ["W", "2b", "1/3", "2/3", 0.4587], ["B", "2a", 0, 0, 0.3329], ["O", "6c", 0.0556, 0.1819, 0.3424], ["O", "6c", 0.1331, 0.6175, 0.2252], ["O", "6c", 0.1982, 0.733, 0.6668]], "relaxed_in": "r²SCAN", "starting_structure": "a guess, made by putting other elements into another crystal's structure, and relaxing or resizing it with learned potentials"}, "ground_state": {"method": "r²SCAN", "program": "dft", "energy_above_hull_meV_per_atom": 9, "magnetic_order": "none"}, "notes_on_the_results": {"notes": ["The conductivity would be 7% higher without four-phonon scattering, and unchanged in the relaxation-time approximation.", "Our own correction for the longest sound waves, which phono3py's mesh samples poorly, gives 10% of the conductivity.", "The grains' walls are taken to scatter every phonon. The conductivity in grains includes 0.71 W/(m K) of tunnelling, which was calculated again with the walls' scattering added to the modes' widths. The values by axis within one grain include tunnelling.", "Tunnelling isn't calculated again for the mean values without four-phonon scattering and with one isotope of each element, but is held at 0.71 W/(m K).", "By the fitted force constants, the lowest optical mode at Γ is 102 cm⁻¹, moving the atoms mostly along c, with 63% of its kinetic energy on W, 20% on O (11% on O3) and 18% on Y; and the lowest mode of the waves that double the cell, at M, is 59 cm⁻¹, with 41% of its kinetic energy on O (27% on O1), 41% on Y and 13% on W. A mode can be low because its atoms are heavy, so these shares needn't show which atom is held most loosely.", "At 600 K its phonons are strongly damped. Heat then also shifts their frequencies, which is left out, and can change the value by a third or more.", "A separate calculation of its harmonic spectrum, by frozen waves, found no imaginary mode at its own wavevectors."]}, "run_times": {"this_property": ["Drawing of randomly displaced supercells: 3 s on 4 vCPUs (AMD EPYC).", "r²SCAN single point, 54 runs: from 8 s (112 atoms, 2 k-points) to 46 s (140 atoms, 2×2×2 k-mesh) on 16 vCPUs (AMD EPYC), summing to 15 min.", "r²SCAN DFPT permittivity and Born charges with their ground state (28 atoms, 45 k-points, further k-points of its own for the field's response): 19 s on 16 vCPUs (AMD EPYC).", "phono3py and FourPhonon, phonon Boltzmann transport with three-phonon scattering and randomly sampled four-phonon processes, after a fit of force constants to given forces (28 atoms, 225 three-phonon q-points): 4.8 min on 16 vCPUs (AMD EPYC).", "Together these used 5.4 vCPU-hours."]}}